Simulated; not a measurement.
{"formula": "UGeSe", "space_group": "I4/mmm", "property": "band gap", "method": {"name": "HSE06, without phonons or spin–orbit coupling", "program": "dft", "known_error": "In our tests HSE06 left no gap in two magnets that are measured to have one of about 1 eV or more."}, "notes": ["The calculation keeps the crystal's symmetry, so it could miss a gap that needs orbitals or charges to order, or atoms to pair.", "The remaining notes are on the crystal's structure and ground state.", "A partly filled 5f shell has several states in r²SCAN, and a calculation can end in one that is up to 0.1 eV per atom above the lowest, with another gap and another ranking of the magnetic orders. In our tests, r²SCAN's volumes for metals with moments on uranium ran from 4% too small to 7% too large.", "DFT can miss strong correlation in the 5f bands of uranium, so the real states at the Fermi level may be quite different.", "r²SCAN can give a metal moments that are too large, or that the real one lacks, and can choose the wrong order."], "caution": "The crystal's structure or ground state is in some doubt; see the notes after the results.", "structure": {"cell": {"a": 3.95, "c": 17.391}, "sites": [["U", "4e", 0, 0, 0.1336], ["Ge", "4c", 0, 0.5, 0], ["Se", "4e", 0, 0, 0.3124]], "relaxed_in": "r²SCAN", "starting_structure": "a measured one from the Crystallography Open Database"}, "values": {"band_gap_eV": 0.0}, "ground_state": {"method": "r²SCAN", "program": "dft", "energy_above_hull_meV_per_atom": 9, "band_gap_eV": 0.0, "band_gap_with_spin_orbit_eV": 0.0, "magnetic_order": "antiferromagnetic", "kind_of_order_is_decided_in_this_method": false}, "notes_on_the_results": {"notes": ["The remaining notes are on the crystal's structure and ground state.", "The ground state's moments on uranium are the spins alone, without the orbital moments that spin–orbit coupling brings. The real moments on uranium, and their order, may be quite different, and in many such metals they vanish.", "The magnetic order is undecided, since the lowest states are too close to rank with confidence."]}, "run_times": {"this_property": ["HSE06 single point with band energies, 2 runs (6 atoms, 147 k-points, bands at 12 k-points, spin-polarised): 6.4 to 9.0 min each on 16 vCPUs (AMD EPYC).", "PBEsol+U single point, 3 runs (6 atoms, 25 k-points, spin-polarised): 10 to 16 s each on 4 vCPUs (AMD EPYC), summing to 36 s.", "PBEsol+U search for the lowest filling of the orbitals (6 atoms, 25 k-points, spin-polarised, light settings): 4.6 min on 4 vCPUs (AMD EPYC).", "HSE06 single point with band energies, with its SCF unconverged, 4 runs (6 atoms, 147 k-points, bands at 12 k-points, spin-polarised): 64 s to 3.0 min each on 16 vCPUs (AMD EPYC), summing to 7.8 min.", "Together these used 6.5 vCPU-hours."]}}